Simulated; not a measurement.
{"material": "amorphous Ta₀.₉Sr₀.₁O₂.₃₅ on Si", "family": "amorphous insulators on silicon, germanium and other cubic channels", "design": {"channel": "Si", "host": "Ta", "guest": "Sr", "share": 0.1, "nitrogen": 0}, "what": "one cell of amorphous Ta₀.₉Sr₀.₁O₂.₃₅", "formula": "Sr3Ta26O68", "method": "Quenched from the melt with the learned potential PET-MAD, which also gave the vibrations, and relaxed with its cell in r²SCAN (our DFT code). The gap with vibrations is from one snapshot, so its difference from the gap at rest is noisy. A gap is at Γ. It passes over one filled level for every 20 anions, and up to as many empty ones that are spread over fewer than ten atoms. The optical permittivity is from r²SCAN in VASP.", "check_against_measurements": {"summary": "This method failed its check, against internal photoemission from one group on 12 channels and photoemission from seven groups on silicon. Between channels, a change in the insulator's conduction edge over the channel's valence edge was 0.68 eV off (root mean square), where 0.5 was allowed and predicting no change gives 0.70. A change of insulator was 0.69 eV off for electrons, against 0.64, and 0.87 for holes, against 0.92. Without silica, both were about twice as far off as predicting no change. Against internal photoemission, the conduction edges of insulators other than silica lay 0.5 eV too low on silicon, on average, and 0.5 eV too high on germanium. Barriers for holes were 0.7 eV too high on average, and Al₂O₃'s and HfO₂'s on silicon 0.9 to 2.3 eV too high. Nine of the alloy channels weren't compared, SiGe among them. The channel's gap, which the barrier for electrons subtracts, is unchecked, as are the density, the permittivity and the bonds.", "properties": {}}, "caveats": ["By our own rule, a cell is partly crystallised if its cations' strongest Bragg peak is over half a perfect crystal's. Glassy ones have 0.15 to 0.4 of it, and some lie between.", "The hybrid's gaps of these glasses can miss those of real films by about 2 eV either way. Silica's is 9.9 eV against a measured 8.9 (Afanas'ev and Stesmans, 2000)."], "quench_ps": 13.8, "partly_crystallised": false, "density_g_cm3": 6.6, "optical_permittivity_zz": 3.587, "gap_ev": {"r2scan": 4.033, "hse06": 5.103, "dielectric_dependent_pbe0": 6.137, "dielectric_dependent_pbe0_with_vibrations": 5.928}, "cations": {"Sr": {"anions_around": 6.667, "median_bond_angstrom": 2.578}, "Ta": {"anions_around": 5.5, "median_bond_angstrom": 1.943}}, "largest_force_left_ev_angstrom": 0.034, "structure_from_learned_potential": {"lattice_angstrom": [[11.496, 0.0, 0.0], [0.0, 11.496, 0.0], [0.0, 0.0, 11.496]], "sites_fractional": [["O", 0.1291, 0.6793, 0.6858], ["Ta", 0.7101, 0.0018, 0.441], ["Sr", 0.8505, 0.4337, 0.7068], ["Sr", 0.4867, 0.1529, 0.5647], ["O", 0.3185, 0.75, 0.6104], ["O", 0.6952, 0.2887, 0.7335], ["O", 0.3318, 0.9953, 0.5522], ["Ta", 0.6232, 0.5681, 0.4555], ["O", 0.5092, 0.9058, 0.6511], ["Ta", 0.9501, 0.8627, 0.3989], ["O", 0.0263, 0.1136, 0.9219], ["O", 0.2115, 0.052, 0.3565], ["Ta", 0.5168, 0.9382, 0.825], ["O", 0.5697, 0.7807, 0.844], ["O", 0.0446, 0.6172, 0.2097], ["O", 0.7243, 0.5748, 0.8522], ["O", 0.5632, 0.3992, 0.2134], ["Ta", 0.6276, 0.0809, 0.0753], ["O", 0.1641, 0.2418, 0.0451], ["O", 0.8806, 0.7922, 0.2434], ["O", 0.3154, 0.6269, 0.8483], ["Ta", 0.569, 0.2616, 0.8194], ["O", 0.7243, 0.6345, 0.3481], ["Ta", 0.2562, 0.7586, 0.7856], ["O", 0.5662, 0.9343, 0.4249], ["Ta", 0.9461, 0.3058, 0.265], ["Ta", 0.4027, 0.4037, 0.3044], ["O", 0.7949, 0.0713, 0.0747], ["O", 0.8228, 0.8262, 0.0077], ["O", 0.1151, 0.3572, 0.284], ["O", 0.5346, 0.4155, 0.8892], ["O", 0.2989, 0.4996, 0.6506], ["O", 0.6685, 0.4074, 0.4304], ["O", 0.9802, 0.2687, 0.4316], ["Ta", 0.2385, 0.9189, 0.2636], ["Ta", 0.9808, 0.8318, 0.9367], ["O", 0.6764, 0.1583, 0.4182], ["O", 0.5349, 0.7111, 0.5026], ["O", 0.6914, 0.9724, 0.8194], ["Ta", 0.206, 0.5997, 0.5694], ["O", 0.0154, 0.2971, 0.7218], ["O", 0.7526, 0.7804, 0.6929], ["O", 0.2025, 0.2183, 0.5211], ["Ta", 0.0855, 0.097, 0.0773], ["Ta", 0.2446, 0.3812, 0.0642], ["Ta", 0.8808, 0.6169, 0.2869], ["Ta", 0.8163, 0.9169, 0.1417], ["O", 0.8887, 0.0852, 0.6892], ["O", 0.7821, 0.2837, 0.2368], ["Ta", 0.1271, 0.3462, 0.4484], ["O", 0.9515, 0.7027, 0.4269], ["O", 0.1427, 0.8227, 0.8861], ["O", 0.4727, 0.279, 0.3861], ["O", 0.6578, 0.9254, 0.1605], ["O", 0.1337, 0.499, 0.0293], ["Ta", 0.4404, 0.8413, 0.5182], ["Ta", 0.9683, 0.5215, 0.0271], ["O", 0.143, 0.0713, 0.689], ["O", 0.0878, 0.4848, 0.5336], ["O", 0.2809, 0.4133, 0.4151], ["O", 0.3526, 0.3134, 0.1705], ["O", 0.2204, 0.014, 0.1241], ["O", 0.2587, 0.7675, 0.1709], ["Ta", 0.6358, 0.289, 0.3136], ["O", 0.0017, 0.1527, 0.2021], ["Ta", 0.2007, 0.6381, 0.2442], ["O", 0.9814, 0.671, 0.9485], ["O", 0.0945, 0.8582, 0.3007], ["O", 0.9599, 0.3794, 0.1223], ["O", 0.6881, 0.0339, 0.5995], ["O", 0.5078, 0.1103, 0.7772], ["O", 0.8396, 0.9833, 0.3206], ["O", 0.0586, 0.9464, 0.4996], ["O", 0.517, 0.9975, 0.9829], ["O", 0.8369, 0.5752, 0.1288], ["O", 0.3573, 0.8834, 0.8187], ["Ta", 0.1861, 0.0522, 0.5244], ["Ta", 0.6481, 0.6641, 0.7517], ["Sr", 0.692, 0.4323, 0.0338], ["O", 0.5039, 0.5797, 0.7266], ["O", 0.3531, 0.8617, 0.3681], ["O", 0.9055, 0.4656, 0.3345], ["O", 0.478, 0.5345, 0.378], ["O", 0.6952, 0.5696, 0.6045], ["O", 0.3166, 0.3984, 0.9234], ["O", 0.6296, 0.2159, 0.9712], ["Ta", 0.4037, 0.4698, 0.7895], ["Ta", 0.0179, 0.1462, 0.76], ["O", 0.4422, 0.3255, 0.7127], ["Ta", 0.7927, 0.9402, 0.7008], ["O", 0.2196, 0.6503, 0.4051], ["O", 0.0006, 0.9408, 0.0694], ["O", 0.8329, 0.8986, 0.5184], ["O", 0.2959, 0.5166, 0.1909], ["O", 0.5778, 0.1567, 0.205], ["O", 0.8981, 0.4412, 0.9137], ["O", 0.9298, 0.8924, 0.7979]]}, "structure_after_r2scan": {"lattice_angstrom": [[11.95, 0.126, -0.056], [0.126, 11.419, -0.142], [-0.056, -0.142, 11.168]], "sites_fractional": [["O", 0.1383, 0.6906, 0.6739], ["Ta", 0.7001, 0.9994, 0.4473], ["Sr", 0.8336, 0.4362, 0.7068], ["Sr", 0.4508, 0.1599, 0.5614], ["O", 0.3246, 0.7489, 0.6034], ["O", 0.6851, 0.2997, 0.7424], ["O", 0.31, 0.9844, 0.5518], ["Ta", 0.6247, 0.5742, 0.4512], ["O", 0.4935, 0.9147, 0.6489], ["Ta", 0.9415, 0.8734, 0.4011], ["O", 0.0176, 0.1208, 0.9226], ["O", 0.2048, 0.0462, 0.3478], ["Ta", 0.5061, 0.947, 0.8274], ["O", 0.5605, 0.7899, 0.8495], ["O", 0.0336, 0.6146, 0.2196], ["O", 0.713, 0.5785, 0.8606], ["O", 0.5825, 0.3855, 0.2084], ["Ta", 0.6342, 0.0766, 0.0668], ["O", 0.1713, 0.2327, 0.0486], ["O", 0.8796, 0.7902, 0.245], ["O", 0.3121, 0.6359, 0.8521], ["Ta", 0.562, 0.2685, 0.823], ["O", 0.7292, 0.6368, 0.3505], ["Ta", 0.257, 0.7673, 0.7823], ["O", 0.5556, 0.9426, 0.4222], ["Ta", 0.9608, 0.309, 0.2742], ["Ta", 0.4278, 0.3953, 0.2885], ["O", 0.7956, 0.0638, 0.0664], ["O", 0.8331, 0.8118, 0.0001], ["O", 0.1279, 0.3729, 0.2768], ["O", 0.5206, 0.4202, 0.9014], ["O", 0.3072, 0.5055, 0.6443], ["O", 0.6774, 0.4118, 0.4342], ["O", 0.0252, 0.2561, 0.4287], ["Ta", 0.2236, 0.9034, 0.2565], ["Ta", 0.9857, 0.8264, 0.9322], ["O", 0.6871, 0.1606, 0.4379], ["O", 0.5335, 0.716, 0.4974], ["O", 0.6812, 0.9792, 0.8392], ["Ta", 0.2183, 0.6072, 0.5582], ["O", 0.9921, 0.302, 0.7232], ["O", 0.7378, 0.7841, 0.7011], ["O", 0.2337, 0.2167, 0.5227], ["Ta", 0.0857, 0.0937, 0.0745], ["Ta", 0.2521, 0.3711, 0.0668], ["Ta", 0.8868, 0.6189, 0.3019], ["Ta", 0.8165, 0.9101, 0.1339], ["O", 0.8685, 0.0882, 0.6999], ["O", 0.8042, 0.2761, 0.2594], ["Ta", 0.1609, 0.348, 0.4417], ["O", 0.9479, 0.711, 0.4383], ["O", 0.1401, 0.8327, 0.8766], ["O", 0.4943, 0.2745, 0.3815], ["O", 0.6635, 0.9139, 0.1412], ["O", 0.1422, 0.5032, 0.0661], ["Ta", 0.436, 0.8459, 0.5082], ["Ta", 0.9692, 0.5221, 0.0398], ["O", 0.1254, 0.0847, 0.6833], ["O", 0.1117, 0.4822, 0.5283], ["O", 0.3085, 0.3963, 0.404], ["O", 0.372, 0.2991, 0.1525], ["O", 0.211, 0.9954, 0.1136], ["O", 0.237, 0.7479, 0.1594], ["Ta", 0.6562, 0.2832, 0.3222], ["O", 0.0087, 0.1511, 0.2042], ["Ta", 0.1929, 0.6093, 0.2183], ["O", 0.0042, 0.6656, 0.9574], ["O", 0.0842, 0.8578, 0.302], ["O", 0.9676, 0.3723, 0.1222], ["O", 0.6727, 0.0227, 0.6103], ["O", 0.5005, 0.1176, 0.7769], ["O", 0.8274, 0.9824, 0.3212], ["O", 0.042, 0.9686, 0.4932], ["O", 0.5054, 0.0076, 0.989], ["O", 0.8402, 0.5717, 0.1338], ["O", 0.3536, 0.8917, 0.8228], ["Ta", 0.1778, 0.0595, 0.5179], ["Ta", 0.6379, 0.6684, 0.7584], ["Sr", 0.6954, 0.4438, 0.0309], ["O", 0.4999, 0.5843, 0.7348], ["O", 0.3457, 0.8546, 0.3574], ["O", 0.9134, 0.4641, 0.3497], ["O", 0.4906, 0.532, 0.3661], ["O", 0.686, 0.5749, 0.6087], ["O", 0.3029, 0.3999, 0.916], ["O", 0.6276, 0.2195, 0.9746], ["Ta", 0.3987, 0.4779, 0.7928], ["Ta", 0.9998, 0.1505, 0.7577], ["O", 0.441, 0.3329, 0.7113], ["Ta", 0.7798, 0.9427, 0.7161], ["O", 0.219, 0.6347, 0.385], ["O", 0.9967, 0.9388, 0.0653], ["O", 0.825, 0.9023, 0.5243], ["O", 0.3179, 0.5028, 0.1852], ["O", 0.6064, 0.1459, 0.2115], ["O", 0.8963, 0.4526, 0.9174], ["O", 0.9239, 0.8872, 0.7937]]}, "run_times": ["r²SCAN and HSE06 on the channel's crystal in our DFT code (8 atoms): 26 s on 16 vCPUs (Intel Xeon).", "melt, quench and vibrations of the glass with PET-MAD, 6 runs (97 atoms): 2,061 to 2,220 s each on 4 vCPUs (AMD EPYC).", "r²SCAN relaxation of the glass in our DFT code, 6 runs (97 atoms): 237 to 556 s each on 16 vCPUs (AMD EPYC, Intel Xeon).", "levels of the glass in our DFT code, once with HSE06 and twice with dielectric-dependent PBE0, 6 runs (97 atoms): 220 to 418 s each on 16 vCPUs (AMD EPYC, Intel Xeon).", "melt and quench of the insulator on the channel with PET-MAD, 10 runs (208 atoms): 887 to 1,554 s each on 16 vCPUs (AMD EPYC).", "r²SCAN relaxation of the stack in our DFT code, 10 runs (208 atoms): 85 to 302 s each on 16 vCPUs (AMD EPYC)."]}